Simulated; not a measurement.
{"material": "HfO2 with uncompensated vacancies on 6.25% of the O sites, stress-free", "series": ["HfO2 with n uncompensated anion vacancies, in a cell of 32 formula units, stress-free: the number n changes", "Fluorite oxides with 4 uncompensated anion vacancies, in a cell of 32 formula units, stress-free: the host changes"], "method": "Plane-wave PAW DFT in our DFT code, with static nuclei, in a neutral periodic cell of 32 formula units, Hf32O60. Structures were searched with the learned potential PET-MAD, which also proposed the steps, and relaxed on r²SCAN+rVV10's forces at the k-point (¼, ¼, ¼). Values in r²SCAN, PBEsol and LDA are each relaxed again in that functional, on its own lattice, and HSE06's are single points on the r²SCAN+rVV10 structures. Energies, gaps and charges are taken on four k-points that include Γ, after a search for lower electronic states, which also tries spin in the main method, and in the others if the gap is narrow. A gap is between the last filled and the first empty level there, a defect's included. The smooth cutoff is centred at 570 eV, or 510 eV in HSE06. The cell's edges are free and its angles held, but for the monoclinic phase's own. The polar phase's long axis is a, its polar and spacer layers alternate along b, and its polar axis is c. Space groups are those of the pure oxides. Each phase was tested for a plateau by relaxing its atoms further, towards 0.001 eV/Å, and then its cell if they moved, and any fall of over 0.5 meV per formula unit was kept. Coordinations are Hoppe's effective ones, with their weighted bond lengths. Uncompensated vacancies were put in one at a time, and r²SCAN+rVV10 tried each on every distinct site of each stress-free phase. The search for the tetragonal phase leans against forms in which Hf and Zr lose their eighth bond, and of two searches for a sevenfold phase, one that keeps it whole is preferred to one that half collapses. Two cells' levels are lined up by the mean electrostatic potential at their O atoms. There is no vibrational, surface or interface energy.", "known_errors": ["The checks against measurements give mean differences, for r²SCAN+rVV10 unless another method is named. Our marks were set beforehand. A value's is in brackets, and changes between compositions or stresses have to be within 50% of their size, with 80% going the right way.", "The polar phase's lattice constants, against measured ones of HfO2 with Ce, Y or Zr and of ZrO2: 0.6% off on 16 values (mark 1%). This met our marks.", "The HSE06 gap, against a film of Hf0.5Zr0.5O2: 6% too high on 1 value (mark 10%). This met our marks.", "The tetragonal phase's energy over the monoclinic's at 0 K, against the heats of that change in hot HfO2 and ZrO2: 28% too high on 2 values (mark 30%); the change is 98% off. This missed our marks.", "Whether the dopants with which one lab found a high remanent polarisation (Y, La, Sr, Ba, Nd, Sm and Er) favour polar over monoclinic HfO2, at 6.25%, more than those with a low one (Al, Ga, In, Mg, Co and Ni): 42 of 42 pairs go the right way. This met our marks. The order within either group wasn't tested.", "Which way HfO2's phases move with more Y, Sr, Ba, Mg or Ce, against experiment: 5 of 6 go the right way. This met our marks. The wrong one is Mg's.", "Other dopants weren't checked, nor the effects of vacancies or strain.", "VASP's r²SCAN+rVV10 differs by 6% on 23 energies (of 36 meV per formula unit on average).", "In undoped crystals, on 33 energies (of 47 meV per formula unit on average), the differences from the RPA are 6% for r²SCAN+rVV10, 33% for r²SCAN, 13% for PBEsol, 35% for LDA and 50% for HSE06.", "A doped cell's stress-free phases are searched twice, the second time harder. So a lower form may remain.", "Another quasi-random arrangement of the dopants changed 84 energies between phases by 24% on average, and 28 meV per formula unit at most."], "doubts": ["Some of these results are doubtful; see the notes after them."], "energy_over_the_polar_phase_meV_per_formula_unit": {"monoclinic (P2₁/c)": {"r²SCAN+rVV10": -30.6, "r²SCAN": -47.3, "PBEsol": -47.5, "LDA": -38.9, "HSE06": -54.1, "methods_agree_on_the_sign": "yes"}, "antipolar orthorhombic (Pbca)": {"r²SCAN+rVV10": -18.9, "r²SCAN": -15.8, "PBEsol": -17.3, "LDA": -19.2, "HSE06": -13.3, "methods_agree_on_the_sign": "yes"}, "tetragonal (P4₂/nmc)": {"r²SCAN+rVV10": 60.2, "r²SCAN": 59.8, "PBEsol": 52.1, "LDA": 45.2, "HSE06": 56.0, "methods_agree_on_the_sign": "yes"}, "non-polar orthorhombic (Pbcn)": {"r²SCAN+rVV10": 102.5, "r²SCAN": 63.6, "PBEsol": 98.7, "HSE06": 42.5, "methods_agree_on_the_sign": "yes among these, but there is no value in LDA"}}, "lowest_of_these": {"r²SCAN+rVV10": "monoclinic", "r²SCAN": "monoclinic", "PBEsol": "monoclinic", "LDA": "monoclinic", "HSE06": "monoclinic"}, "changes": {"from": "HfO2, stress-free", "the monoclinic (P2₁/c) phase's energy over the polar phase's, in meV per formula unit": {"r²SCAN+rVV10": 13.6, "r²SCAN": 14.4, "PBEsol": 13.3, "LDA": 10.7, "HSE06": 15.2, "methods_agree_on_the_sign": "yes"}, "the antipolar orthorhombic (Pbca) phase's energy over the polar phase's, in meV per formula unit": {"r²SCAN+rVV10": 0.9, "r²SCAN": 0.2, "PBEsol": -0.6, "LDA": -0.6, "HSE06": 0.1, "methods_agree_on_the_sign": "too close to tell"}, "the tetragonal (P4₂/nmc) phase's energy over the polar phase's, in meV per formula unit": {"r²SCAN+rVV10": -21.1, "r²SCAN": -22.9, "PBEsol": -23.2, "LDA": -23.1, "HSE06": -21.2, "methods_agree_on_the_sign": "yes"}, "the non-polar orthorhombic (Pbcn) phase's energy over the polar phase's, in meV per formula unit": {"r²SCAN+rVV10": 36.6, "r²SCAN": 43.2, "PBEsol": 36.1, "HSE06": 46.6, "methods_agree_on_the_sign": "yes among these, but there is no value in LDA"}, "the polar phase's gap, in eV": {"r²SCAN+rVV10": -4.0, "r²SCAN": -4.03, "PBEsol": -3.55, "LDA": -3.51, "HSE06": -4.7, "methods_agree_on_the_sign": "yes"}, "the polar phase's last filled and first empty levels, in eV": {"HSE06": [3.69, -1.02]}}, "phases": {"polar orthorhombic (Pca2₁)": {"search": "The last vacancy had 61 distinct sites, and r²SCAN+rVV10 refined 6.", "r²SCAN+rVV10": {"a_b_c_A": [5.234, 5.011, 5.002], "volume_per_cation_site_A3": 32.79, "by_element": {"Hf": {"coordination": 6.3, "bond_A": 2.125, "bader_charge_e": 2.57}, "O": {"coordination": 3.4, "bond_A": 2.125, "bader_charge_e": -1.37}}, "mean_anion_shifts_from_fluorite_A": {"tetragonal_along_a": 0.368, "polar_along_c": 0.318, "antipolar_along_c": 0.316}, "rms_shift_from_the_pure_phase_A": 0.05}, "r²SCAN": {"a_b_c_A": [5.248, 5.023, 5.021]}, "PBEsol": {"a_b_c_A": [5.231, 5.01, 4.999]}, "LDA": {"a_b_c_A": [5.187, 4.969, 4.95]}, "gap_eV": {"r²SCAN+rVV10": 0.98, "r²SCAN": 0.95, "PBEsol": 0.83, "LDA": 0.86, "HSE06": 1.44}, "lowest_sites_found": [{"what": "anion vacancy", "bonded_sites": ["Hf", "Hf", "Hf", "Hf"], "nearest_vacancy_A": 2.6}, {"what": "anion vacancy", "bonded_sites": ["Hf", "Hf", "Hf", "Hf"], "nearest_vacancy_A": 2.6}, {"what": "anion vacancy", "bonded_sites": ["Hf", "Hf", "Hf", "Hf"], "nearest_vacancy_A": 2.6}, {"what": "anion vacancy", "bonded_sites": ["Hf", "Hf", "Hf", "Hf"], "nearest_vacancy_A": 2.6}]}, "monoclinic (P2₁/c)": {"search": "The last vacancy had 61 distinct sites, and r²SCAN+rVV10 refined 6.", "r²SCAN+rVV10": {"a_b_c_A": [5.217, 5.077, 5.188], "angles_deg": [90.0, 90.0, 99.0], "volume_per_cation_site_A3": 33.93, "by_element": {"Hf": {"coordination": 6.3, "bond_A": 2.12, "bader_charge_e": 2.56}, "O": {"coordination": 3.4, "bond_A": 2.122, "bader_charge_e": -1.36}}}, "r²SCAN": {"a_b_c_A": [5.262, 5.104, 5.183], "angles_deg": [90.0, 90.0, 99.3]}, "PBEsol": {"a_b_c_A": [5.23, 5.082, 5.182], "angles_deg": [90.0, 90.0, 99.3]}, "LDA": {"a_b_c_A": [5.168, 5.033, 5.148], "angles_deg": [90.0, 90.0, 99.2]}, "gap_eV": {"r²SCAN+rVV10": 1.07, "r²SCAN": 1.06, "PBEsol": 0.77, "LDA": 0.7, "HSE06": 1.58}, "last_filled_and_first_empty_levels'_shifts_from_the_polar_phase_eV": {"HSE06": [0.17, 0.31]}, "lowest_sites_found": [{"what": "anion vacancy", "bonded_sites": ["Hf", "Hf", "Hf", "Hf"], "nearest_vacancy_A": 3.8}, {"what": "anion vacancy", "bonded_sites": ["Hf", "Hf", "Hf", "Hf"], "nearest_vacancy_A": 2.5}, {"what": "anion vacancy", "bonded_sites": ["Hf", "Hf", "Hf", "Hf"], "nearest_vacancy_A": 2.7}, {"what": "anion vacancy", "bonded_sites": ["Hf", "Hf", "Hf"], "nearest_vacancy_A": 2.5}]}, "antipolar orthorhombic (Pbca)": {"search": "The last vacancy had 61 distinct sites, and r²SCAN+rVV10 refined 6.", "r²SCAN+rVV10": {"a_b_c_A": [5.226, 4.985, 5.004], "volume_per_cation_site_A3": 32.59, "by_element": {"Hf": {"coordination": 6.4, "bond_A": 2.127, "bader_charge_e": 2.56}, "O": {"coordination": 3.4, "bond_A": 2.126, "bader_charge_e": -1.37}}}, "r²SCAN": {"a_b_c_A": [5.236, 5.0, 5.022]}, "PBEsol": {"a_b_c_A": [5.225, 4.983, 5.002]}, "LDA": {"a_b_c_A": [5.184, 4.94, 4.954]}, "gap_eV": {"r²SCAN+rVV10": 1.24, "r²SCAN": 1.18, "PBEsol": 1.05, "LDA": 1.06, "HSE06": 1.72}, "last_filled_and_first_empty_levels'_shifts_from_the_polar_phase_eV": {"HSE06": [-0.08, 0.2]}, "lowest_sites_found": [{"what": "anion vacancy", "bonded_sites": ["Hf", "Hf", "Hf", "Hf"], "nearest_vacancy_A": 2.6}, {"what": "anion vacancy", "bonded_sites": ["Hf", "Hf", "Hf", "Hf"], "nearest_vacancy_A": 2.6}, {"what": "anion vacancy", "bonded_sites": ["Hf", "Hf", "Hf", "Hf"], "nearest_vacancy_A": 2.6}, {"what": "anion vacancy", "bonded_sites": ["Hf", "Hf", "Hf", "Hf"], "nearest_vacancy_A": 2.6}]}, "tetragonal (P4₂/nmc)": {"search": "The last vacancy had 61 distinct sites, and r²SCAN+rVV10 refined 6.", "r²SCAN+rVV10": {"a_b_c_A": [5.156, 5.044, 5.045], "volume_per_cation_site_A3": 32.8, "by_element": {"Hf": {"coordination": 6.2, "bond_A": 2.13, "bader_charge_e": 2.58}, "O": {"coordination": 3.3, "bond_A": 2.13, "bader_charge_e": -1.38}}, "rms_shift_from_the_pure_phase_A": 0.23, "share_of_Hf_and_Zr_with_eight_bonds_of_those_that_vacancies_allow": 0.62}, "r²SCAN": {"a_b_c_A": [5.175, 5.058, 5.058]}, "PBEsol": {"a_b_c_A": [5.142, 5.047, 5.046]}, "LDA": {"a_b_c_A": [5.086, 5.004, 5.005]}, "gap_eV": {"r²SCAN+rVV10": 0.83, "r²SCAN": 0.86, "PBEsol": 0.51, "LDA": 0.42, "HSE06": 1.3}, "last_filled_and_first_empty_levels'_shifts_from_the_polar_phase_eV": {"HSE06": [0.12, -0.02]}, "lowest_sites_found": [{"what": "anion vacancy", "bonded_sites": ["Hf", "Hf", "Hf", "Hf"], "nearest_vacancy_A": 2.6}, {"what": "anion vacancy", "bonded_sites": ["Hf", "Hf", "Hf", "Hf"], "nearest_vacancy_A": 2.6}, {"what": "anion vacancy", "bonded_sites": ["Hf", "Hf", "Hf", "Hf"], "nearest_vacancy_A": 2.6}, {"what": "anion vacancy", "bonded_sites": ["Hf", "Hf", "Hf", "Hf"], "nearest_vacancy_A": 2.6}]}, "non-polar orthorhombic (Pbcn)": {"search": "The last vacancy had 61 distinct sites, and r²SCAN+rVV10 refined 6.", "r²SCAN+rVV10": {"a_b_c_A": [5.609, 4.942, 5.152], "volume_per_cation_site_A3": 35.7, "by_element": {"Hf": {"coordination": 5.5, "bond_A": 2.076, "bader_charge_e": 2.57}, "O": {"coordination": 2.9, "bond_A": 2.078, "bader_charge_e": -1.37}}}, "r²SCAN": {"a_b_c_A": [5.665, 4.932, 5.181]}, "PBEsol": {"a_b_c_A": [5.613, 4.942, 5.149]}, "gap_eV": {"r²SCAN+rVV10": 0.71, "r²SCAN": 0.71, "PBEsol": 0.49, "HSE06": 1.13}, "last_filled_and_first_empty_levels'_shifts_from_the_polar_phase_eV": {"HSE06": [0.15, -0.16]}, "lowest_sites_found": [{"what": "anion vacancy", "bonded_sites": ["Hf", "Hf", "Hf"], "nearest_vacancy_A": 2.8}, {"what": "anion vacancy", "bonded_sites": ["Hf", "Hf", "Hf"], "nearest_vacancy_A": 2.6}, {"what": "anion vacancy", "bonded_sites": ["Hf", "Hf", "Hf"], "nearest_vacancy_A": 2.8}, {"what": "anion vacancy", "bonded_sites": ["Hf", "Hf", "Hf"], "nearest_vacancy_A": 2.6}]}}, "r²SCAN+rVV10_structure_of_the_polar_phase": {"cell_A": [[10.467, 0.0, 0.0], [0.0, 10.022, 0.0], [0.0, 0.0, 10.004]], "fractional_positions": {"Hf": "0.0171 0.0111 0.0029; 0.0172 0.0097 0.4975; 0.9834 0.2411 0.2464; 0.9826 0.2412 0.7513; 0.0167 0.5088 0.9988; 0.0158 0.5085 0.5014; 0.9833 0.7413 0.2504; 0.9839 0.7424 0.7512; 0.2335 0.0090 0.2464; 0.2326 0.0087 0.7512; 0.2670 0.2388 0.0029; 0.2673 0.2404 0.4975; 0.2333 0.5088 0.2504; 0.2339 0.5076 0.7512; 0.2667 0.7411 0.9988; 0.2658 0.7415 0.5015; 0.5170 0.0110 0.0029; 0.5172 0.0097 0.4975; 0.4835 0.2410 0.2464; 0.4826 0.2413 0.7513; 0.5168 0.5088 0.9989; 0.5158 0.5085 0.5014; 0.4833 0.7413 0.2504; 0.4839 0.7424 0.7512; 0.7335 0.0090 0.2464; 0.7326 0.0087 0.7513; 0.7669 0.2388 0.0029; 0.7673 0.2404 0.4975; 0.7333 0.5088 0.2504; 0.7339 0.5076 0.7512; 0.7667 0.7412 0.9988; 0.7658 0.7415 0.5015", "O": "0.1198 0.1468 0.3675; 0.1313 0.1468 0.6247; 0.1181 0.1484 0.8823; 0.0662 0.4097 0.1807; 0.1847 0.4120 0.4344; 0.0640 0.4117 0.6855; 0.1850 0.4128 0.9355; 0.1315 0.6474 0.1261; 0.1173 0.6452 0.3752; 0.1323 0.6452 0.6259; 0.1179 0.6456 0.8751; 0.0623 0.9172 0.1868; 0.1845 0.9127 0.4365; 0.0642 0.9137 0.6836; 0.1827 0.9106 0.9321; 0.3698 0.1032 0.3676; 0.3813 0.1033 0.6247; 0.3681 0.1016 0.8823; 0.3121 0.3327 0.1869; 0.4346 0.3372 0.4365; 0.3143 0.3364 0.6838; 0.4327 0.3394 0.9324; 0.3815 0.6026 0.1261; 0.3673 0.6048 0.3752; 0.3823 0.6048 0.6259; 0.3679 0.6044 0.8750; 0.3163 0.8405 0.1805; 0.4346 0.8380 0.4343; 0.3141 0.8384 0.6855; 0.4350 0.8371 0.9355; 0.6198 0.1468 0.3676; 0.6313 0.1468 0.6248; 0.6180 0.1484 0.8824; 0.5662 0.4097 0.1808; 0.6847 0.4120 0.4344; 0.5640 0.4117 0.6855; 0.6850 0.4128 0.9356; 0.6315 0.6475 0.1262; 0.6173 0.6452 0.3753; 0.6323 0.6452 0.6259; 0.6179 0.6456 0.8752; 0.5623 0.9173 0.1868; 0.6845 0.9127 0.4366; 0.5642 0.9137 0.6837; 0.6826 0.9106 0.9322; 0.8698 0.1032 0.3676; 0.8813 0.1032 0.6248; 0.8681 0.1016 0.8823; 0.8122 0.3327 0.1869; 0.9346 0.3372 0.4365; 0.8143 0.3363 0.6838; 0.9326 0.3394 0.9324; 0.8815 0.6026 0.1261; 0.8673 0.6048 0.3752; 0.8823 0.6048 0.6259; 0.8679 0.6044 0.8751; 0.8163 0.8405 0.1805; 0.9346 0.8380 0.4343; 0.8141 0.8383 0.6856; 0.9350 0.8371 0.9355"}}, "notes_on_the_results": {"doubts": ["The cell that is listed as tetragonal is so only on average. It has distorted with the cell's own period, and only 62% of the Hf and Zr that could have eight bonds keep them. An undistorted tetragonal phase would lie higher.", "In LDA, the Pbcn phase relaxed to a structure nearer to the tetragonal phase. It ended 0.08 Å rms from the pure tetragonal phase, with 0 atoms over 0.7 Å from its sites, and 8% of the way to the polar phase."]}, "run_times": ["one phase's search with PET-MAD, and its r²SCAN+rVV10 relaxations in our DFT code, 5 runs (96 atoms): 79 to 106 s each on 4 vCPUs (AMD EPYC).", "r²SCAN+rVV10 single points in our DFT code with a vacancy on each distinct site, and relaxations with steps from PET-MAD, 20 runs (92 to 95 atoms): 185 to 3,406 s each on 4 vCPUs (AMD EPYC).", "tighter r²SCAN+rVV10 relaxations of the phases in our DFT code, 5 runs (92 atoms): 50 to 84 s each on 8 vCPUs (AMD EPYC).", "r²SCAN+rVV10 single points in our DFT code, with a search for lower electronic states and Bader charges (92 atoms): 1,380 s on 16 vCPUs (AMD EPYC).", "the phases, bands and saddle relaxed again in r²SCAN, in our DFT code, with steps from PET-MAD (92 atoms): 2,227 s on 8 vCPUs (AMD EPYC).", "tighter r²SCAN relaxations of the phases in our DFT code (92 atoms): 274 s on 8 vCPUs (AMD EPYC).", "r²SCAN single points in our DFT code, with a search for lower electronic states (92 atoms): 302 s on 16 vCPUs (AMD EPYC).", "the phases, bands and saddle relaxed again in PBEsol, in our DFT code, with steps from PET-MAD (92 atoms): 2,086 s on 8 vCPUs (Intel Xeon).", "tighter PBEsol relaxations of the phases in our DFT code (92 atoms): 195 s on 8 vCPUs (AMD EPYC).", "PBEsol single points in our DFT code, with a search for lower electronic states (92 atoms): 237 s on 16 vCPUs (AMD EPYC).", "the phases, bands and saddle relaxed again in LDA, in our DFT code, with steps from PET-MAD (92 atoms): 1,867 s on 8 vCPUs (AMD EPYC).", "tighter LDA relaxations of the phases in our DFT code (92 atoms): 148 s on 8 vCPUs (AMD EPYC).", "LDA single points in our DFT code, with a search for lower electronic states (92 atoms): 318 s on 16 vCPUs (AMD EPYC).", "HSE06 single points in our DFT code, with a search for lower electronic states (92 atoms): 363 s on one H200."]}